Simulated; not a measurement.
{"material": "amorphous Hf₀.₅Sc₀.₅O₁.₅N₀.₁₇ on GaN", "family": "amorphous insulators on GaN and silicon carbide", "design": {"channel": "GaN", "host": "Sc", "guest": "Hf", "share": 0.5, "nitrogen": 0.1}, "what": "one periodic stack of amorphous Hf₀.₅Sc₀.₅O₁.₅N₀.₁₇ and GaN(0001), with two interfaces", "formula": "Ga120Hf20Sc20H18N128O67", "method": "Quenched from the melt with the learned potential PET-MAD, and partly relaxed in r²SCAN with the channel's inner planes held. The barriers use this stack's line-up, HSE06 edges for the channel, and dielectric-dependent PBE0 edges for the vibrating glass. The channel is two mirrored halves, whose backs are capped with hydrogen and face each other across a gap.", "check_against_measurements": {"summary": "Barriers for holes were compared with 18 photoemission values from three groups, mostly of simple oxides on GaN. A change of insulator within one group's values was 0.63 eV off, against 1.03 eV for predicting no change, but among the metal oxides alone it was hardly better than predicting no change. Barriers for electrons failed the same check (1.6 eV off, no better than no change), and oxynitrides, the interface's own dipole and the other properties are unchecked.", "properties": {"barrier for holes": {"bar": "missed, with an error in a change of 0.63 eV, where 0.5 was allowed and predicting no change gives 1.03", "least_change_taken_as_resolved": "0.65 eV"}}, "failed": {"barrier for electrons": "an error in a change of 1.63 eV, against a bar of 0.50 and 1.60 for predicting no change"}}, "known_limit": "Against 12 measured cases on GaN and SiC, ten of this method's conduction edges were within about 0.8 eV, as often high as low. MgO's was about 3 eV too low, and that of an oxide of Al and Ti 1.5 eV too high. So a change in the barrier for electrons between insulators was no better than predicting none.", "caveats": ["By our own rule, a cell is partly crystallised if its cations' strongest Bragg peak is over half a perfect crystal's. Glassy ones have 0.15 to 0.4 of it, and some lie between.", "The hybrid's gaps of these glasses can miss those of real films by about 2 eV either way. Silica's is 9.9 eV against a measured 8.9 (Afanas'ev and Stesmans, 2000), and MgO's barriers on GaN are 2.3 eV for holes and 0.1 for electrons, against a measured 1.2 and 2.8 (Supardan and colleagues, 2019)."], "against_photoemission": "This very pair wasn't compared. In the check's HfO₂ on GaN, the barrier for holes is 0.31 eV above the median of 2 series of measurements (whose values span 1.3 eV). Nitrogen moves the valence edge, and this design may miss by another amount.", "quench_ps": 13.8, "partly_crystallised": false, "strongest_bragg_peak_of_the_cations": 0.21, "barriers_ev": {"electrons": 1.327, "holes": 0.576}, "r2scan_gap_at_one_k_point_ev": 2.246, "largest_force_left_ev_angstrom": 0.068, "structure_from_learned_potential": {"lattice_angstrom": [[9.567, 5.524, 0.0], [-9.567, 5.524, 0.0], [0.0, 0.0, 44.413]], "sites_fractional": [["Ga", 0.9979, 0.5031, 0.6314], ["Ga", 0.1646, 0.8369, 0.6318], ["Ga", 0.998, 0.0025, 0.632], ["Ga", 0.1648, 0.3378, 0.6312], ["Ga", 0.332, 0.6717, 0.6326], ["Ga", 0.337, 0.1725, 0.6318], ["Ga", 0.5003, 0.5054, 0.6302], ["Ga", 0.6645, 0.8353, 0.6323], ["Ga", 0.4998, 0.0042, 0.6309], ["Ga", 0.6693, 0.3366, 0.6287], ["Ga", 0.8276, 0.6669, 0.6343], ["Ga", 0.8333, 0.1698, 0.632], ["N", 0.1643, 0.6695, 0.6177], ["N", 0.3322, 0.0029, 0.6172], ["N", 0.1668, 0.17, 0.6179], ["N", 0.3314, 0.5051, 0.6173], ["N", 0.4996, 0.8367, 0.6177], ["N", 0.5018, 0.3383, 0.6165], ["N", 0.6673, 0.6718, 0.6173], ["N", 0.8315, 0.0017, 0.6178], ["N", 0.6676, 0.1678, 0.6165], ["N", 0.8346, 0.5061, 0.6171], ["N", 0.9948, 0.8332, 0.6184], ["N", 0.9985, 0.337, 0.6172], ["Ga", 0.1666, 0.667, 0.5735], ["Ga", 0.333, 0.0001, 0.5733], ["Ga", 0.1666, 0.1669, 0.5735], ["Ga", 0.333, 0.5009, 0.5733], ["Ga", 0.5001, 0.8335, 0.5735], ["Ga", 0.4998, 0.3336, 0.5728], ["Ga", 0.6676, 0.6677, 0.5734], ["Ga", 0.833, 0.9999, 0.5736], ["Ga", 0.6671, 0.1662, 0.5728], ["Ga", 0.8342, 0.5018, 0.5731], ["Ga", 0.9987, 0.8326, 0.574], ["Ga", 0.9998, 0.3338, 0.5732], ["N", 0.0, 0.5, 0.5589], ["N", 0.1667, 0.8333, 0.5589], ["N", 0.0, 0.0, 0.5589], ["N", 0.1667, 0.3333, 0.5589], ["N", 0.3333, 0.6667, 0.5589], ["N", 0.3333, 0.1667, 0.5589], ["N", 0.5, 0.5, 0.5589], ["N", 0.6667, 0.8333, 0.5589], ["N", 0.5, 0.0, 0.5589], ["N", 0.6667, 0.3333, 0.5589], ["N", 0.8333, 0.6667, 0.5589], ["N", 0.8333, 0.1667, 0.5589], ["Ga", 0.0, 0.5, 0.5148], ["Ga", 0.1667, 0.8333, 0.5148], ["Ga", 0.0, 0.0, 0.5148], ["Ga", 0.1667, 0.3333, 0.5148], ["Ga", 0.3333, 0.6667, 0.5148], ["Ga", 0.3333, 0.1667, 0.5148], ["Ga", 0.5, 0.5, 0.5148], ["Ga", 0.6667, 0.8333, 0.5148], ["Ga", 0.5, 0.0, 0.5148], ["Ga", 0.6667, 0.3333, 0.5148], ["Ga", 0.8333, 0.6667, 0.5148], ["Ga", 0.8333, 0.1667, 0.5148], ["N", 0.1667, 0.6667, 0.5004], ["N", 0.3333, 1.0, 0.5004], ["N", 0.1667, 0.1667, 0.5004], ["N", 0.3333, 0.5, 0.5004], ["N", 0.5, 0.8333, 0.5004], ["N", 0.5, 0.3333, 0.5004], ["N", 0.6667, 0.6667, 0.5004], ["N", 0.8333, 1.0, 0.5004], ["N", 0.6667, 0.1667, 0.5004], ["N", 0.8333, 0.5, 0.5004], ["N", 0.0, 0.8333, 0.5004], ["N", 1.0, 0.3333, 0.5004], ["Ga", 0.1667, 0.6667, 0.4563], ["Ga", 0.3333, 1.0, 0.4563], ["Ga", 0.1667, 0.1667, 0.4563], ["Ga", 0.3333, 0.5, 0.4563], ["Ga", 0.5, 0.8333, 0.4563], ["Ga", 0.5, 0.3333, 0.4563], ["Ga", 0.6667, 0.6667, 0.4563], ["Ga", 0.8333, 1.0, 0.4563], ["Ga", 0.6667, 0.1667, 0.4563], ["Ga", 0.8333, 0.5, 0.4563], ["Ga", 0.0, 0.8333, 0.4563], ["Ga", 1.0, 0.3333, 0.4563], ["N", 0.0, 0.5, 0.4419], ["N", 0.1667, 0.8333, 0.4419], ["N", 0.0, 0.0, 0.4419], ["N", 0.1667, 0.3333, 0.4419], ["N", 0.3333, 0.6667, 0.4419], ["N", 0.3333, 0.1667, 0.4419], ["N", 0.5, 0.5, 0.4419], ["N", 0.6667, 0.8333, 0.4419], ["N", 0.5, 0.0, 0.4419], ["N", 0.6667, 0.3333, 0.4419], ["N", 0.8333, 0.6667, 0.4419], ["N", 0.8333, 0.1667, 0.4419], ["Ga", 0.0, 0.5, 0.3978], ["Ga", 0.1667, 0.8333, 0.3978], ["Ga", 0.0, 0.0, 0.3978], ["Ga", 0.1667, 0.3333, 0.3978], ["Ga", 0.3333, 0.6667, 0.3978], ["Ga", 0.3333, 0.1667, 0.3978], ["Ga", 0.5, 0.5, 0.3978], ["Ga", 0.6667, 0.8333, 0.3978], ["Ga", 0.5, 0.0, 0.3978], ["Ga", 0.6667, 0.3333, 0.3978], ["Ga", 0.8333, 0.6667, 0.3978], ["Ga", 0.8333, 0.1667, 0.3978], ["N", 0.1667, 0.6667, 0.3834], ["N", 0.3333, 1.0, 0.3834], ["N", 0.1667, 0.1667, 0.3834], ["N", 0.3333, 0.5, 0.3834], ["N", 0.5, 0.8333, 0.3834], ["N", 0.5, 0.3333, 0.3834], ["N", 0.6667, 0.6667, 0.3834], ["N", 0.8333, 1.0, 0.3834], ["N", 0.6667, 0.1667, 0.3834], ["N", 0.8333, 0.5, 0.3834], ["N", 0.0, 0.8333, 0.3834], ["N", 1.0, 0.3333, 0.3834], ["H", 0.3333, 1.0, 0.3605], ["H", 0.1667, 0.1667, 0.3605], ["H", 0.3333, 0.5, 0.3605], ["H", 0.5, 0.8333, 0.3605], ["H", 0.6667, 0.6667, 0.3605], ["H", 0.6667, 0.1667, 0.3605], ["H", 0.8333, 0.5, 0.3605], ["H", 0.0, 0.8333, 0.3605], ["H", 1.0, 0.3333, 0.3605], ["Ga", 1.0, 0.4998, 0.9976], ["Ga", 0.1678, 0.8326, 0.9975], ["Ga", 0.008, 0.0067, 0.001], ["Ga", 0.1668, 0.3345, 0.0036], ["Ga", 0.3336, 0.6659, 0.9996], ["Ga", 0.3357, 0.1687, 0.0011], ["Ga", 0.4991, 0.5016, 0.9981], ["Ga", 0.6689, 0.834, 0.0011], ["Ga", 0.4965, 0.9959, 0.9979], ["Ga", 0.6662, 0.332, 0.9993], ["Ga", 0.8329, 0.6706, 0.0014], ["Ga", 0.8338, 0.1666, 0.9988], ["N", 0.1662, 0.666, 0.0134], ["N", 0.3317, 0.9984, 0.0137], ["N", 0.1713, 0.1696, 0.016], ["N", 0.3346, 0.5024, 0.0151], ["N", 0.5001, 0.8332, 0.0137], ["N", 0.5026, 0.3367, 0.0138], ["N", 0.6658, 0.6662, 0.0151], ["N", 0.8369, 0.0023, 0.0141], ["N", 0.6636, 0.1628, 0.0135], ["N", 0.8334, 0.5008, 0.0132], ["N", 0.0045, 0.8366, 0.0141], ["N", 0.9977, 0.3347, 0.0146], ["Ga", 0.1665, 0.6665, 0.0576], ["Ga", 0.3329, 0.999, 0.0579], ["Ga", 0.1674, 0.1668, 0.0594], ["Ga", 0.3346, 0.5012, 0.0586], ["Ga", 0.4998, 0.8336, 0.0581], ["Ga", 0.5008, 0.3344, 0.058], ["Ga", 0.6661, 0.6661, 0.0586], ["Ga", 0.834, 0.0008, 0.0583], ["Ga", 0.666, 0.1657, 0.0577], ["Ga", 0.8336, 0.4998, 0.0578], ["Ga", 0.0015, 0.834, 0.0582], ["Ga", 0.9989, 0.3338, 0.0584], ["N", 0.0, 0.5, 0.0729], ["N", 0.1667, 0.8333, 0.0729], ["N", 0.0, 0.0, 0.0729], ["N", 0.1667, 0.3333, 0.0729], ["N", 0.3333, 0.6667, 0.0729], ["N", 0.3333, 0.1667, 0.0729], ["N", 0.5, 0.5, 0.0729], ["N", 0.6667, 0.8333, 0.0729], ["N", 0.5, 0.0, 0.0729], ["N", 0.6667, 0.3333, 0.0729], ["N", 0.8333, 0.6667, 0.0729], ["N", 0.8333, 0.1667, 0.0729], ["Ga", 0.0, 0.5, 0.117], ["Ga", 0.1667, 0.8333, 0.117], ["Ga", 0.0, 0.0, 0.117], ["Ga", 0.1667, 0.3333, 0.117], ["Ga", 0.3333, 0.6667, 0.117], ["Ga", 0.3333, 0.1667, 0.117], ["Ga", 0.5, 0.5, 0.117], ["Ga", 0.6667, 0.8333, 0.117], ["Ga", 0.5, 0.0, 0.117], ["Ga", 0.6667, 0.3333, 0.117], ["Ga", 0.8333, 0.6667, 0.117], ["Ga", 0.8333, 0.1667, 0.117], ["N", 0.1667, 0.6667, 0.1314], ["N", 0.3333, 1.0, 0.1314], ["N", 0.1667, 0.1667, 0.1314], ["N", 0.3333, 0.5, 0.1314], ["N", 0.5, 0.8333, 0.1314], ["N", 0.5, 0.3333, 0.1314], ["N", 0.6667, 0.6667, 0.1314], ["N", 0.8333, 1.0, 0.1314], ["N", 0.6667, 0.1667, 0.1314], ["N", 0.8333, 0.5, 0.1314], ["N", 0.0, 0.8333, 0.1314], ["N", 1.0, 0.3333, 0.1314], ["Ga", 0.1667, 0.6667, 0.1754], ["Ga", 0.3333, 1.0, 0.1754], ["Ga", 0.1667, 0.1667, 0.1754], ["Ga", 0.3333, 0.5, 0.1754], ["Ga", 0.5, 0.8333, 0.1754], ["Ga", 0.5, 0.3333, 0.1754], ["Ga", 0.6667, 0.6667, 0.1754], ["Ga", 0.8333, 1.0, 0.1754], ["Ga", 0.6667, 0.1667, 0.1754], ["Ga", 0.8333, 0.5, 0.1754], ["Ga", 0.0, 0.8333, 0.1754], ["Ga", 1.0, 0.3333, 0.1754], ["N", 0.0, 0.5, 0.1898], ["N", 0.1667, 0.8333, 0.1898], ["N", 0.0, 0.0, 0.1898], ["N", 0.1667, 0.3333, 0.1898], ["N", 0.3333, 0.6667, 0.1898], ["N", 0.3333, 0.1667, 0.1898], ["N", 0.5, 0.5, 0.1898], ["N", 0.6667, 0.8333, 0.1898], ["N", 0.5, 0.0, 0.1898], ["N", 0.6667, 0.3333, 0.1898], ["N", 0.8333, 0.6667, 0.1898], ["N", 0.8333, 0.1667, 0.1898], ["Ga", 0.0, 0.5, 0.2339], ["Ga", 0.1667, 0.8333, 0.2339], ["Ga", 0.0, 0.0, 0.2339], ["Ga", 0.1667, 0.3333, 0.2339], ["Ga", 0.3333, 0.6667, 0.2339], ["Ga", 0.3333, 0.1667, 0.2339], ["Ga", 0.5, 0.5, 0.2339], ["Ga", 0.6667, 0.8333, 0.2339], ["Ga", 0.5, 0.0, 0.2339], ["Ga", 0.6667, 0.3333, 0.2339], ["Ga", 0.8333, 0.6667, 0.2339], ["Ga", 0.8333, 0.1667, 0.2339], ["N", 0.1667, 0.6667, 0.2483], ["N", 0.3333, 1.0, 0.2483], ["N", 0.1667, 0.1667, 0.2483], ["N", 0.3333, 0.5, 0.2483], ["N", 0.5, 0.8333, 0.2483], ["N", 0.5, 0.3333, 0.2483], ["N", 0.6667, 0.6667, 0.2483], ["N", 0.8333, 1.0, 0.2483], ["N", 0.6667, 0.1667, 0.2483], ["N", 0.8333, 0.5, 0.2483], ["N", 0.0, 0.8333, 0.2483], ["N", 1.0, 0.3333, 0.2483], ["H", 0.3333, 1.0, 0.2713], ["H", 0.1667, 0.1667, 0.2713], ["H", 0.3333, 0.5, 0.2713], ["H", 0.5, 0.8333, 0.2713], ["H", 0.6667, 0.6667, 0.2713], ["H", 0.6667, 0.1667, 0.2713], ["H", 0.8333, 0.5, 0.2713], ["H", 0.0, 0.8333, 0.2713], ["H", 1.0, 0.3333, 0.2713], ["N", 0.3437, 0.0001, 0.8999], ["Sc", 0.3526, 0.5799, 0.7579], ["Sc", 0.3321, 0.3617, 0.6934], ["O", 0.1131, 0.7307, 0.8985], ["O", 0.2844, 0.3979, 0.7857], ["Hf", 0.7964, 0.7988, 0.8707], ["O", 0.1072, 0.9423, 0.7356], ["O", 0.9808, 0.1781, 0.7837], ["O", 0.9735, 0.6467, 0.7249], ["O", 0.4568, 0.9767, 0.9564], ["Sc", 0.1683, 0.6946, 0.6986], ["O", 0.6889, 0.8703, 0.8458], ["Sc", 0.7967, 0.4993, 0.8203], ["O", 0.5345, 0.38, 0.7919], ["O", 0.8508, 0.7054, 0.9599], ["O", 0.2666, 0.1251, 0.7807], ["N", 0.9948, 0.4968, 0.9536], ["O", 0.3285, 0.7086, 0.6732], ["Sc", 0.5294, 0.8736, 0.8161], ["O", 0.9395, 0.8085, 0.9051], ["O", 0.4358, 0.4745, 0.7324], ["O", 0.4571, 0.4729, 0.8562], ["O", 0.5001, 0.7207, 0.785], ["O", 0.0017, 0.5858, 0.8353], ["N", 0.1431, 0.4359, 0.8502], ["Sc", 0.4886, 0.8606, 0.6993], ["O", 0.1664, 0.3553, 0.6735], ["Sc", 0.623, 0.6537, 0.7027], ["O", 0.33, 0.6611, 0.9566], ["Sc", 0.1642, 0.0149, 0.6936], ["Hf", 0.3352, 0.5629, 0.8664], ["Sc", 0.298, 0.9469, 0.7586], ["Hf", 0.1994, 0.7346, 0.8156], ["O", 0.3505, 0.1538, 0.84], ["N", 0.3529, 0.1866, 0.6747], ["O", 0.1239, 0.0965, 0.8959], ["O", 0.6379, 0.6506, 0.8998], ["O", 0.3405, 0.1755, 0.959], ["Hf", 0.6756, 0.006, 0.883], ["O", 0.4917, 0.5168, 0.6713], ["O", 0.5023, 0.2905, 0.9003], ["O", 0.6623, 0.1661, 0.9027], ["Sc", 0.6523, 0.8468, 0.7562], ["O", 0.8283, 0.4995, 0.904], ["Hf", 0.002, 0.3396, 0.7007], ["Sc", 0.3836, 0.3405, 0.8214], ["O", 0.9888, 0.5001, 0.6746], ["O", 0.6505, 0.3467, 0.8497], ["O", 0.9883, 0.3549, 0.9026], ["O", 0.8054, 0.9476, 0.9014], ["Sc", 0.8229, 0.1802, 0.759], ["O", 0.9716, 0.9304, 0.8478], ["O", 0.8602, 0.1752, 0.6734], ["Hf", 0.1658, 0.4737, 0.9344], ["Sc", 0.0929, 0.1143, 0.756], ["Sc", 0.4819, 0.1537, 0.9355], ["O", 0.1695, 0.3318, 0.9621], ["O", 0.9814, 0.9394, 0.7878], ["Sc", 0.1997, 0.1988, 0.9364], ["O", 0.1773, 0.8794, 0.8419], ["O", 0.1752, 0.5656, 0.7868], ["O", 0.7864, 0.6283, 0.6757], ["Hf", 0.5188, 0.19, 0.6949], ["O", 0.3212, 0.8408, 0.7247], ["N", 0.7875, 0.7998, 0.7333], ["N", 0.8627, 0.3583, 0.7296], ["O", 0.1171, 0.7711, 0.7774], ["O", 0.5148, 0.8498, 0.9062], ["O", 0.6789, 0.8317, 0.9594], ["O", 0.1482, 0.5204, 0.7277], ["O", 0.4918, 0.523, 0.9578], ["Hf", 0.8197, 0.3123, 0.9322], ["O", 0.6596, 0.8369, 0.6751], ["Hf", 0.9356, 0.7774, 0.7564], ["O", 0.1586, 0.8039, 0.9551], ["O", 0.0306, 0.0321, 0.959], ["Hf", 0.6378, 0.4758, 0.883], ["Hf", 0.4937, 0.1518, 0.8667], ["O", 0.5581, 0.0247, 0.8492], ["Sc", 0.5274, 0.684, 0.935], ["N", 0.1333, 0.2012, 0.8308], ["Hf", 0.4397, 0.3095, 0.7536], ["Hf", 0.9954, 0.5235, 0.7601], ["Sc", 0.0423, 0.5325, 0.8764], ["Hf", 0.9693, 0.6603, 0.9342], ["O", 0.7152, 0.0019, 0.7899], ["O", 0.6889, 0.3275, 0.6702], ["O", 0.2448, 0.2157, 0.7264], ["Sc", 0.8764, 0.0322, 0.82], ["O", 0.8736, 0.1413, 0.8568], ["O", 0.3547, 0.7163, 0.8385], ["O", 0.6813, 0.0064, 0.7275], ["O", 0.2292, 0.3623, 0.905], ["O", 0.5005, 0.7215, 0.7258], ["Sc", 0.8307, 0.999, 0.6984], ["Hf", 0.103, 0.3634, 0.8061], ["Hf", 0.1402, 0.9231, 0.8847], ["O", 0.6608, 0.3078, 0.9573], ["O", 0.1559, 0.8458, 0.6735], ["Hf", 0.1529, 0.031, 0.8192], ["O", 0.3755, 0.8988, 0.7951], ["N", 0.2578, 0.6203, 0.9008], ["Sc", 0.8624, 0.8875, 0.9391], ["O", 0.609, 0.3896, 0.7199], ["O", 0.9121, 0.3611, 0.7903], ["O", 0.9967, 0.0034, 0.6743], ["O", 0.7633, 0.6209, 0.8492], ["O", 0.5131, 0.0266, 0.6731], ["Hf", 0.8057, 0.4826, 0.7009], ["O", 0.8519, 0.5834, 0.7784], ["Hf", 0.3258, 0.8233, 0.9237], ["O", 0.9675, 0.1677, 0.7269], ["O", 0.8359, 0.1793, 0.9576], ["O", 0.4483, 0.1338, 0.7376], ["Hf", 0.0734, 0.2363, 0.8732]]}, "structure_after_r2scan": {"lattice_angstrom": [[9.567, 5.524, 0.0], [-9.567, 5.524, 0.0], [0.0, 0.0, 44.413]], "sites_fractional": [["Ga", 0.9981, 0.5006, 0.6317], ["Ga", 0.1648, 0.8348, 0.6321], ["Ga", 0.9988, 0.0006, 0.6323], ["Ga", 0.1655, 0.3359, 0.6313], ["Ga", 0.3321, 0.6694, 0.6326], ["Ga", 0.3378, 0.1704, 0.632], ["Ga", 0.5004, 0.5032, 0.6304], ["Ga", 0.6646, 0.8328, 0.6324], ["Ga", 0.5001, 0.0019, 0.631], ["Ga", 0.6698, 0.3347, 0.6289], ["Ga", 0.8276, 0.6641, 0.6346], ["Ga", 0.8336, 0.1677, 0.6322], ["N", 0.1643, 0.6675, 0.6178], ["N", 0.3326, 0.0007, 0.6173], ["N", 0.1674, 0.1683, 0.618], ["N", 0.3318, 0.5031, 0.6172], ["N", 0.5, 0.8348, 0.6177], ["N", 0.5027, 0.3367, 0.6166], ["N", 0.6675, 0.6696, 0.6174], ["N", 0.832, 0.9998, 0.618], ["N", 0.668, 0.166, 0.6165], ["N", 0.835, 0.5041, 0.6172], ["N", 0.995, 0.8311, 0.6185], ["N", 0.9989, 0.335, 0.6174], ["Ga", 0.1665, 0.6669, 0.5737], ["Ga", 0.3331, 0.0, 0.5734], ["Ga", 0.1667, 0.1668, 0.5737], ["Ga", 0.333, 0.5008, 0.5734], ["Ga", 0.5002, 0.8334, 0.5736], ["Ga", 0.5, 0.3337, 0.5729], ["Ga", 0.6677, 0.6676, 0.5736], ["Ga", 0.8331, 0.9998, 0.5738], ["Ga", 0.6671, 0.1661, 0.5729], ["Ga", 0.8343, 0.5017, 0.5733], ["Ga", 0.9987, 0.8325, 0.5741], ["Ga", 0.9998, 0.3337, 0.5734], ["N", 0.0, 0.5, 0.5589], ["N", 0.1667, 0.8333, 0.5589], ["N", 0.0, 0.0, 0.5589], ["N", 0.1667, 0.3333, 0.5589], ["N", 0.3333, 0.6667, 0.5589], ["N", 0.3333, 0.1667, 0.5589], ["N", 0.5, 0.5, 0.5589], ["N", 0.6667, 0.8333, 0.5589], ["N", 0.5, 0.0, 0.5589], ["N", 0.6667, 0.3333, 0.5589], ["N", 0.8333, 0.6667, 0.5589], ["N", 0.8333, 0.1667, 0.5589], ["Ga", 0.0, 0.5, 0.5148], ["Ga", 0.1667, 0.8333, 0.5148], ["Ga", 0.0, 0.0, 0.5148], ["Ga", 0.1667, 0.3333, 0.5148], ["Ga", 0.3333, 0.6667, 0.5148], ["Ga", 0.3333, 0.1667, 0.5148], ["Ga", 0.5, 0.5, 0.5148], ["Ga", 0.6667, 0.8333, 0.5148], ["Ga", 0.5, 0.0, 0.5148], ["Ga", 0.6667, 0.3333, 0.5148], ["Ga", 0.8333, 0.6667, 0.5148], ["Ga", 0.8333, 0.1667, 0.5148], ["N", 0.1667, 0.6667, 0.5004], ["N", 0.3333, 1.0, 0.5004], ["N", 0.1667, 0.1667, 0.5004], ["N", 0.3333, 0.5, 0.5004], ["N", 0.5, 0.8333, 0.5004], ["N", 0.5, 0.3333, 0.5004], ["N", 0.6667, 0.6667, 0.5004], ["N", 0.8333, 1.0, 0.5004], ["N", 0.6667, 0.1667, 0.5004], ["N", 0.8333, 0.5, 0.5004], ["N", 0.0, 0.8333, 0.5004], ["N", 1.0, 0.3333, 0.5004], ["Ga", 0.1667, 0.6667, 0.4563], ["Ga", 0.3333, 1.0, 0.4563], ["Ga", 0.1667, 0.1667, 0.4563], ["Ga", 0.3333, 0.5, 0.4563], ["Ga", 0.5, 0.8333, 0.4563], ["Ga", 0.5, 0.3333, 0.4563], ["Ga", 0.6667, 0.6667, 0.4563], ["Ga", 0.8333, 1.0, 0.4563], ["Ga", 0.6667, 0.1667, 0.4563], ["Ga", 0.8333, 0.5, 0.4563], ["Ga", 0.0, 0.8333, 0.4563], ["Ga", 1.0, 0.3333, 0.4563], ["N", 0.0, 0.5, 0.4419], ["N", 0.1667, 0.8333, 0.4419], ["N", 0.0, 0.0, 0.4419], ["N", 0.1667, 0.3333, 0.4419], ["N", 0.3333, 0.6667, 0.4419], ["N", 0.3333, 0.1667, 0.4419], ["N", 0.5, 0.5, 0.4419], ["N", 0.6667, 0.8333, 0.4419], ["N", 0.5, 0.0, 0.4419], ["N", 0.6667, 0.3333, 0.4419], ["N", 0.8333, 0.6667, 0.4419], ["N", 0.8333, 0.1667, 0.4419], ["Ga", 0.0, 0.5, 0.3978], ["Ga", 0.1667, 0.8333, 0.3978], ["Ga", 0.0, 0.0, 0.3978], ["Ga", 0.1667, 0.3333, 0.3978], ["Ga", 0.3333, 0.6667, 0.3978], ["Ga", 0.3333, 0.1667, 0.3978], ["Ga", 0.5, 0.5, 0.3978], ["Ga", 0.6667, 0.8333, 0.3978], ["Ga", 0.5, 0.0, 0.3978], ["Ga", 0.6667, 0.3333, 0.3978], ["Ga", 0.8333, 0.6667, 0.3978], ["Ga", 0.8333, 0.1667, 0.3978], ["N", 0.1667, 0.6667, 0.3834], ["N", 0.3333, 1.0, 0.3834], ["N", 0.1667, 0.1667, 0.3834], ["N", 0.3333, 0.5, 0.3834], ["N", 0.5, 0.8333, 0.3834], ["N", 0.5, 0.3333, 0.3834], ["N", 0.6667, 0.6667, 0.3834], ["N", 0.8333, 1.0, 0.3834], ["N", 0.6667, 0.1667, 0.3834], ["N", 0.8333, 0.5, 0.3834], ["N", 0.0, 0.8333, 0.3834], ["N", 1.0, 0.3333, 0.3834], ["H", 0.3333, 1.0, 0.3605], ["H", 0.1667, 0.1667, 0.3605], ["H", 0.3333, 0.5, 0.3605], ["H", 0.5, 0.8333, 0.3605], ["H", 0.6667, 0.6667, 0.3605], ["H", 0.6667, 0.1667, 0.3605], ["H", 0.8333, 0.5, 0.3605], ["H", 0.0, 0.8333, 0.3605], ["H", 1.0, 0.3333, 0.3605], ["Ga", 0.0001, 0.4977, 0.9975], ["Ga", 0.167, 0.8299, 0.9975], ["Ga", 0.0076, 0.0046, 0.0012], ["Ga", 0.167, 0.3324, 0.0037], ["Ga", 0.333, 0.6634, 0.9996], ["Ga", 0.3356, 0.1663, 0.0012], ["Ga", 0.4993, 0.4995, 0.9987], ["Ga", 0.6688, 0.8319, 0.0011], ["Ga", 0.4958, 0.9932, 0.998], ["Ga", 0.6658, 0.3292, 0.9992], ["Ga", 0.8327, 0.6684, 0.0015], ["Ga", 0.8337, 0.1647, 0.999], ["N", 0.1662, 0.6642, 0.0135], ["N", 0.3312, 0.996, 0.0137], ["N", 0.1713, 0.1676, 0.016], ["N", 0.3347, 0.5005, 0.0153], ["N", 0.4999, 0.8308, 0.0136], ["N", 0.5026, 0.3343, 0.0139], ["N", 0.666, 0.6646, 0.0152], ["N", 0.8367, 0.0003, 0.0142], ["N", 0.6632, 0.1603, 0.0135], ["N", 0.8332, 0.4985, 0.0131], ["N", 0.0043, 0.8346, 0.0142], ["N", 0.9979, 0.3327, 0.0146], ["Ga", 0.1664, 0.6663, 0.0576], ["Ga", 0.3328, 0.9988, 0.0578], ["Ga", 0.1674, 0.1666, 0.0594], ["Ga", 0.3345, 0.5011, 0.0587], ["Ga", 0.4997, 0.8333, 0.058], ["Ga", 0.5009, 0.3343, 0.058], ["Ga", 0.6662, 0.666, 0.0586], ["Ga", 0.8339, 0.0006, 0.0582], ["Ga", 0.6658, 0.1654, 0.0576], ["Ga", 0.8335, 0.4995, 0.0577], ["Ga", 0.0015, 0.8338, 0.0582], ["Ga", 0.9989, 0.3337, 0.0583], ["N", 0.0, 0.5, 0.0729], ["N", 0.1667, 0.8333, 0.0729], ["N", 0.0, 0.0, 0.0729], ["N", 0.1667, 0.3333, 0.0729], ["N", 0.3333, 0.6667, 0.0729], ["N", 0.3333, 0.1667, 0.0729], ["N", 0.5, 0.5, 0.0729], ["N", 0.6667, 0.8333, 0.0729], ["N", 0.5, 0.0, 0.0729], ["N", 0.6667, 0.3333, 0.0729], ["N", 0.8333, 0.6667, 0.0729], ["N", 0.8333, 0.1667, 0.0729], ["Ga", 0.0, 0.5, 0.117], ["Ga", 0.1667, 0.8333, 0.117], ["Ga", 0.0, 0.0, 0.117], ["Ga", 0.1667, 0.3333, 0.117], ["Ga", 0.3333, 0.6667, 0.117], ["Ga", 0.3333, 0.1667, 0.117], ["Ga", 0.5, 0.5, 0.117], ["Ga", 0.6667, 0.8333, 0.117], ["Ga", 0.5, 0.0, 0.117], ["Ga", 0.6667, 0.3333, 0.117], ["Ga", 0.8333, 0.6667, 0.117], ["Ga", 0.8333, 0.1667, 0.117], ["N", 0.1667, 0.6667, 0.1314], ["N", 0.3333, 1.0, 0.1314], ["N", 0.1667, 0.1667, 0.1314], ["N", 0.3333, 0.5, 0.1314], ["N", 0.5, 0.8333, 0.1314], ["N", 0.5, 0.3333, 0.1314], ["N", 0.6667, 0.6667, 0.1314], ["N", 0.8333, 1.0, 0.1314], ["N", 0.6667, 0.1667, 0.1314], ["N", 0.8333, 0.5, 0.1314], ["N", 0.0, 0.8333, 0.1314], ["N", 1.0, 0.3333, 0.1314], ["Ga", 0.1667, 0.6667, 0.1754], ["Ga", 0.3333, 1.0, 0.1754], ["Ga", 0.1667, 0.1667, 0.1754], ["Ga", 0.3333, 0.5, 0.1754], ["Ga", 0.5, 0.8333, 0.1754], ["Ga", 0.5, 0.3333, 0.1754], ["Ga", 0.6667, 0.6667, 0.1754], ["Ga", 0.8333, 1.0, 0.1754], ["Ga", 0.6667, 0.1667, 0.1754], ["Ga", 0.8333, 0.5, 0.1754], ["Ga", 0.0, 0.8333, 0.1754], ["Ga", 1.0, 0.3333, 0.1754], ["N", 0.0, 0.5, 0.1898], ["N", 0.1667, 0.8333, 0.1898], ["N", 0.0, 0.0, 0.1898], ["N", 0.1667, 0.3333, 0.1898], ["N", 0.3333, 0.6667, 0.1898], ["N", 0.3333, 0.1667, 0.1898], ["N", 0.5, 0.5, 0.1898], ["N", 0.6667, 0.8333, 0.1898], ["N", 0.5, 0.0, 0.1898], ["N", 0.6667, 0.3333, 0.1898], ["N", 0.8333, 0.6667, 0.1898], ["N", 0.8333, 0.1667, 0.1898], ["Ga", 0.0, 0.5, 0.2339], ["Ga", 0.1667, 0.8333, 0.2339], ["Ga", 0.0, 0.0, 0.2339], ["Ga", 0.1667, 0.3333, 0.2339], ["Ga", 0.3333, 0.6667, 0.2339], ["Ga", 0.3333, 0.1667, 0.2339], ["Ga", 0.5, 0.5, 0.2339], ["Ga", 0.6667, 0.8333, 0.2339], ["Ga", 0.5, 0.0, 0.2339], ["Ga", 0.6667, 0.3333, 0.2339], ["Ga", 0.8333, 0.6667, 0.2339], ["Ga", 0.8333, 0.1667, 0.2339], ["N", 0.1667, 0.6667, 0.2483], ["N", 0.3333, 1.0, 0.2483], ["N", 0.1667, 0.1667, 0.2483], ["N", 0.3333, 0.5, 0.2483], ["N", 0.5, 0.8333, 0.2483], ["N", 0.5, 0.3333, 0.2483], ["N", 0.6667, 0.6667, 0.2483], ["N", 0.8333, 1.0, 0.2483], ["N", 0.6667, 0.1667, 0.2483], ["N", 0.8333, 0.5, 0.2483], ["N", 0.0, 0.8333, 0.2483], ["N", 1.0, 0.3333, 0.2483], ["H", 0.3333, 1.0, 0.2713], ["H", 0.1667, 0.1667, 0.2713], ["H", 0.3333, 0.5, 0.2713], ["H", 0.5, 0.8333, 0.2713], ["H", 0.6667, 0.6667, 0.2713], ["H", 0.6667, 0.1667, 0.2713], ["H", 0.8333, 0.5, 0.2713], ["H", 0.0, 0.8333, 0.2713], ["H", 1.0, 0.3333, 0.2713], ["N", 0.3432, 0.993, 0.8999], ["Sc", 0.3513, 0.5717, 0.7578], ["Sc", 0.3321, 0.356, 0.6937], ["O", 0.1128, 0.7254, 0.8987], ["O", 0.2853, 0.3906, 0.7858], ["Hf", 0.7955, 0.791, 0.871], ["O", 0.1068, 0.9348, 0.7358], ["O", 0.9808, 0.169, 0.7838], ["O", 0.9744, 0.6403, 0.725], ["O", 0.4551, 0.9701, 0.9566], ["Sc", 0.1677, 0.6879, 0.6986], ["O", 0.688, 0.8619, 0.8458], ["Sc", 0.7956, 0.4919, 0.8205], ["O", 0.5345, 0.3701, 0.7917], ["O", 0.8514, 0.7013, 0.9601], ["O", 0.266, 0.119, 0.7809], ["N", 0.994, 0.4915, 0.9535], ["O", 0.3284, 0.7023, 0.6732], ["Sc", 0.5286, 0.8664, 0.8163], ["O", 0.9385, 0.8023, 0.9053], ["O", 0.4364, 0.4671, 0.7324], ["O", 0.4544, 0.4614, 0.8563], ["O", 0.4979, 0.713, 0.785], ["O", 0.0015, 0.5769, 0.8351], ["N", 0.1423, 0.4271, 0.8504], ["Sc", 0.4889, 0.8535, 0.6994], ["O", 0.167, 0.3496, 0.6735], ["Sc", 0.622, 0.6464, 0.7029], ["O", 0.329, 0.6542, 0.9568], ["Sc", 0.1651, 0.0105, 0.6942], ["Hf", 0.3341, 0.554, 0.8667], ["Sc", 0.2971, 0.9378, 0.7586], ["Hf", 0.1994, 0.7265, 0.8155], ["O", 0.349, 0.144, 0.8404], ["N", 0.3549, 0.1819, 0.6748], ["O", 0.1221, 0.0882, 0.8964], ["O", 0.6369, 0.6426, 0.9], ["O", 0.3403, 0.1703, 0.9593], ["Hf", 0.6725, 0.9964, 0.883], ["O", 0.4907, 0.5111, 0.6713], ["O", 0.5025, 0.283, 0.9004], ["O", 0.6612, 0.1567, 0.9029], ["Sc", 0.6506, 0.8391, 0.7563], ["O", 0.8272, 0.492, 0.9042], ["Hf", 0.0026, 0.3335, 0.7009], ["Sc", 0.3828, 0.33, 0.8213], ["O", 0.9897, 0.495, 0.6747], ["O", 0.6491, 0.3387, 0.8496], ["O", 0.9879, 0.3476, 0.9029], ["O", 0.8039, 0.9406, 0.9016], ["Sc", 0.8234, 0.1726, 0.7591], ["O", 0.9717, 0.9228, 0.8482], ["O", 0.8601, 0.1703, 0.6734], ["Hf", 0.1639, 0.466, 0.9344], ["Sc", 0.0921, 0.1056, 0.7562], ["Sc", 0.4805, 0.1469, 0.9355], ["O", 0.1723, 0.3281, 0.9625], ["O", 0.9815, 0.9303, 0.788], ["Sc", 0.1999, 0.1938, 0.9364], ["O", 0.1747, 0.8691, 0.8417], ["O", 0.1761, 0.5579, 0.787], ["O", 0.7869, 0.623, 0.6758], ["Hf", 0.5206, 0.1846, 0.6948], ["O", 0.3212, 0.8318, 0.7248], ["N", 0.7865, 0.7921, 0.7334], ["N", 0.8619, 0.3509, 0.7297], ["O", 0.117, 0.7609, 0.7771], ["O", 0.5135, 0.8415, 0.9065], ["O", 0.6794, 0.8273, 0.9596], ["O", 0.1489, 0.5126, 0.7276], ["O", 0.4947, 0.5192, 0.9584], ["Hf", 0.818, 0.3055, 0.9319], ["O", 0.6595, 0.8318, 0.6751], ["Hf", 0.9349, 0.7691, 0.7565], ["O", 0.1557, 0.7977, 0.9553], ["O", 0.0303, 0.0286, 0.9594], ["Hf", 0.6359, 0.4675, 0.8828], ["Hf", 0.4935, 0.1438, 0.8667], ["O", 0.5566, 0.0163, 0.8492], ["Sc", 0.5279, 0.6781, 0.9353], ["N", 0.1331, 0.1927, 0.8311], ["Hf", 0.4395, 0.3014, 0.7535], ["Hf", 0.996, 0.5164, 0.7604], ["Sc", 0.0423, 0.5257, 0.8765], ["Hf", 0.9676, 0.6546, 0.9341], ["O", 0.7139, 0.9937, 0.7901], ["O", 0.6895, 0.3229, 0.6701], ["O", 0.2429, 0.2084, 0.7263], ["Sc", 0.8756, 0.0234, 0.8201], ["O", 0.8728, 0.1329, 0.8567], ["O", 0.3539, 0.708, 0.8387], ["O", 0.6807, 0.999, 0.7275], ["O", 0.2286, 0.3557, 0.9051], ["O", 0.5002, 0.7138, 0.7258], ["Sc", 0.831, 0.9954, 0.6982], ["Hf", 0.1037, 0.3555, 0.8062], ["Hf", 0.1394, 0.9153, 0.8844], ["O", 0.6604, 0.3013, 0.9574], ["O", 0.1577, 0.842, 0.6737], ["Hf", 0.1521, 0.0223, 0.8193], ["O", 0.3749, 0.8923, 0.7953], ["N", 0.255, 0.6124, 0.9007], ["Sc", 0.8633, 0.8833, 0.9391], ["O", 0.6095, 0.3819, 0.7203], ["O", 0.9132, 0.3532, 0.79], ["O", 0.9987, 0.0002, 0.6744], ["O", 0.7633, 0.6139, 0.8493], ["O", 0.5138, 0.0211, 0.6732], ["Hf", 0.8063, 0.4767, 0.7012], ["O", 0.8524, 0.5762, 0.7786], ["Hf", 0.3244, 0.8155, 0.9236], ["O", 0.967, 0.161, 0.7269], ["O", 0.8374, 0.1764, 0.9578], ["O", 0.4442, 0.1246, 0.7369], ["Hf", 0.0718, 0.2273, 0.8735]]}, "definitions": "The barrier for holes is the channel's valence edge less the insulator's, and that for electrons is the insulator's conduction edge less the channel's. By our own rule, the glass's valence edge passes over one filled level for every 20 anions, which in oxides usually puts it 0.2 to 0.7 eV under the highest, and with nitrogen can put it further. Its conduction edge passes over up to as many empty levels that are spread over fewer than ten atoms.", "run_times": ["r²SCAN and HSE06 on the channel's crystal (4 atoms): 11 s on 16 vCPUs (Intel Xeon).", "melt, quench and vibrations of the glass with PET-MAD, 6 runs (101 atoms): 1,598 to 2,360 s each on 4 vCPUs (AMD EPYC).", "r²SCAN relaxation of the glass in the DFT code, 6 runs (101 atoms): 128 to 354 s each on 16 vCPUs (AMD EPYC, Intel Xeon).", "levels of the glass in the DFT code, once with HSE06 and twice with dielectric-dependent PBE0, 6 runs (101 atoms): 364 to 923 s each on 16 vCPUs (AMD EPYC, Intel Xeon).", "melt and quench of the insulator on the channel with PET-MAD, 10 runs (283 atoms): 677 to 1,950 s each on 16 vCPUs (AMD EPYC, Intel Xeon).", "r²SCAN relaxation of the stack in the DFT code, 10 runs (373 atoms): 375 to 1,369 s each on 16 vCPUs (AMD EPYC, Intel Xeon)."]}